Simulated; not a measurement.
{"formula": "AgScO2", "space_group": "R-3m", "property": "pair of antisites", "of": {"defect": "Ag and Sc on each other's sites", "charge": 0}, "method": {"name": "r²SCAN supercell, relaxed in a fixed cell", "program": "dft", "known_error": "It wasn't checked against measurement; in our tests larger cells changed it by up to 0.52 eV, and may change it by more where the two atoms aren't neighbours or leave their sites."}, "notes": ["Two nearby atoms of unlike elements, from among Ag and Sc, were exchanged in a supercell of 72 atoms that repeats every 10.2 Å, and all atoms were relaxed in the fixed cell.", "Only the neutral defect was calculated, though in a crystal with a gap a charged one may cost less.", "The remaining notes are on the crystal's structure and ground state.", "r²SCAN puts Cu's and Ag's filled d levels too high, so such a compound's gap is typically 0.8 to 1.5 eV too narrow, and can close."], "structure": {"cell": {"a": 3.204, "c": 18.604}, "sites": [["Ag", "3a", 0, 0, 0], ["Sc", "3b", 0, 0, 0.5], ["O", "6c", 0, 0, 0.1116]], "relaxed_in": "r²SCAN", "starting_structure": "a calculated one from the Materials Project"}, "values": {"energy_to_exchange_two_nearby_atoms_eV": 5.05}, "ground_state": {"method": "r²SCAN", "program": "dft", "energy_above_hull_meV_per_atom": 0, "magnetic_order": "none"}, "notes_on_the_results": {"notes": ["The pair is Ag–Sc (3.61 Å), whose exchange takes 5.05 eV.", "The mean distance to the atoms that were nearest to each site goes from 2.08 to 1.93 Å with Sc on Ag's site (2 O) and from 2.11 to 2.58 Å with Ag on Sc's site (6 O, which end at 2.22 to 3.17 Å). Those atoms are each site's nearest before the swap, and needn't be so afterwards. The distances that shorten by 0.4 Å or more, to under 3.6 Å, are 3 Ag–Ag from 3.61 to 3.00 Å, 1 O–Sc from 3.82 to 3.25 Å, 2 O–Sc from 3.82 to 3.37 Å and 1 O–O from 4.15 to 3.47 Å. In all, 1 Sc and 1 Ag move by 0.7 to 0.9 Å.", "The crystal's gap in r²SCAN is 2.52 eV, and the swap leaves 2.0 empty states in it, about 2.2 eV above the valence band. Its filled levels lie up to about 0.1 eV above the valence band.", "A learned potential (PET-OMat) gave DFT its first guess, and found no other low minimum by pushing the atoms around this pair, leaving aside any in which it goes back."]}, "run_times": {"this_property": ["The learned potential PET-OMat, relaxations of a supercell with an antisite pair (72 atoms, 1 defect position): 87 s on 16 vCPUs (AMD EPYC).", "r²SCAN relaxation in a fixed cell, 2 runs (72 atoms, 8 k-points, 5 steps): 36 to 43 s each on 16 vCPUs (AMD EPYC).", "r²SCAN single point, 3 runs (72 atoms): from 37 s (8 k-points, spin-polarised) to 58 s (3×3×3 k-mesh) on 16 vCPUs (AMD EPYC), summing to 2.3 min.", "r²SCAN single point, 2 runs (4 atoms): 3 s (144 k-points) and 21 s (486 k-points) on 4 vCPUs.", "Together these used 83 vCPU-minutes.", "Its runs, timed or not, include those on the perfect crystal."]}}